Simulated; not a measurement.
{"formula": "Bi14Mo5O36", "space_group": "C2", "property": "point defect", "of": {"defect": "Bi on Mo's site", "site": ["Mo", "4c", 0.1611, 0.5157, 0.9007]}, "method": {"name": "HSE06 supercell at one k-point, with the atoms held where r²SCAN left them after a search in PBEsol, and corrected for its size", "program": "VASP 6.6.1, with our DFT code for the band gap and the permittivities, and pydefect 0.10.1 for the correction", "known_error": "This sort of defect wasn't checked systematically, but donors' levels deeper than 0.1 eV were 0.3 eV from measured ones on average, and anion vacancies' 0.5 eV."}, "notes": ["Charges from +1 to −1 were calculated, in a supercell of 110 atoms whose images lie 10.4 Å apart. There, at one mean-value k-point, away from Γ, VASP relaxed nine defect structures with PBEsol, and then, with r²SCAN, the best at each charge that the defect held. A relaxation stops, often at its first step in the second functional, once it is predicted to gain under 4 meV more in the first or 8 meV in the second, and that gain is counted. One that runs out of steps may have up to 50 meV left. The size correction (after Kumagai and Oba) uses a static permittivity of 28 to 43 by axis. Of three sites it is on the one that is lowest at a charge of −1, by 0.14 and 0.17 eV in PBEsol. Its other charges were started only there, and on another site its levels may differ.", "This Bi has no valence electron left to give once the defect's charge is −1, so at +1 the further holes are on the host's atoms, some of which may have formed a new bond. Only the nearest neighbours are listed, so longer bonds may be left out.", "In such a compound of Bi and Mo, HSE06's gap may be too wide as well as too narrow, and the levels' depths err with it."], "caution": "Some of these results are doubtful; see the notes after them.", "structure": {"cell": {"a": 34.482, "b": 5.665, "c": 8.664, "beta": 99.48}, "sites": [["Bi", "4c", 0.0263, 0, 0.327], ["Bi", "4c", 0.0518, 0.5, 0.6067], ["Bi", "4c", 0.1049, 0.4772, 0.2676], ["Bi", "4c", 0.1301, 0.9735, 0.557], ["Bi", "4c", 0.1805, 0.0077, 0.2252], ["Bi", "4c", 0.2101, 0.5616, 0.5322], ["Bi", "4c", 0.2414, 0.0032, 0.8111], ["Mo", "2a", 0, 0.4906, 0], ["Mo", "4c", 0.0813, 0.9862, 0.94], ["Mo", "4c", 0.1611, 0.5157, 0.9007], ["O", "2b", 0, 0.2136, 0.5], ["O", "2b", 0, 0.7106, 0.5], ["O", "4c", 0.0137, 0.3199, 0.8451], ["O", "4c", 0.0393, 0.6707, 0.0896], ["O", "4c", 0.0451, 0.8552, 0.7942], ["O", "4c", 0.0683, 0.1389, 0.1049], ["O", "4c", 0.0733, 0.2666, 0.4287], ["O", "4c", 0.0764, 0.7555, 0.4466], ["O", "4c", 0.1052, 0.1895, 0.8351], ["O", "4c", 0.1181, 0.7768, 0.0165], ["O", "4c", 0.1282, 0.6139, 0.7291], ["O", "4c", 0.1497, 0.2128, 0.3777], ["O", "4c", 0.1525, 0.7272, 0.3924], ["O", "4c", 0.1559, 0.3711, 0.0839], ["O", "4c", 0.1918, 0.3157, 0.819], ["O", "4c", 0.195, 0.7467, 0.9577], ["O", "4c", 0.198, 0.9095, 0.6251], ["O", "4c", 0.2317, 0.7313, 0.3422], ["O", "4c", 0.2329, 0.2142, 0.3064]], "relaxed_in": "r²SCAN", "starting_structure": "a calculated one from the Materials Project"}, "values": {"host_band_gap_eV": 3.64, "stable_charges": null, "transition_levels": [{"charges": "+1/-1", "above_valence_band_eV": null, "below_conduction_band_eV": null}]}, "ground_state": {"method": "r²SCAN", "program": "our DFT code", "energy_above_hull_meV_per_atom": 1, "magnetic_order": "none"}, "notes_on_the_results": {"notes": ["VASP then ran HSE06 on two of the defect's structures and on the perfect cell, with the atoms held. Those are the states that were stable in r²SCAN or might become so, and the hybrid hasn't tested any other charge. The valence-band top is the perfect cell's highest level, moved by r²SCAN's step from its k-point to the true top, and the gap of 3.6 eV is HSE06's by our DFT code. These values leave out spin–orbit coupling, which narrows the ground state's gap by 0.10 eV.", "The study in r²SCAN has these doubts. At a charge of +1, but for the move of the valence-band top to HSE06's, holes are bound hardly more deeply than in the perfect crystal, if at all, and may lie on the host. So that charge isn't counted. Whether a charge more positive than 0 is stable isn't known, since that turns on an energy that this method can't give. The hybrid ran only on its structures, so a level beside a charge of +1 isn't settled here either.", "As the Fermi level rises through the gap, the defect's charge seems to go from +1 to −1. (+1/−1) isn't settled: at a charge of 0, the search for a trapped hole found only one that has at most a quarter of its orbital on any one atom, and whose depth this method can't give. Such a carrier can still be a small polaron that one atom shares with its neighbours. By r²SCAN or r²SCAN+rVV10, with the self-interaction taken out, most that we examined had over two thirds of their orbital on seven atoms. Whatever that state's energy, the charges +1 and −1 cross 0.75 eV above the valence-band top and 2.89 eV below the conduction-band bottom, so the acceptor level is at least that deep. The charge of +1 may not be stable at all, since the state at a charge of 0 may lie lower.", "Counting from the valence-band top, the study from r²SCAN's energies, in the same gap, has (+1/−1) unsettled at 0.86 eV. Not all of that study's levels are settled.", "At a charge of −1, it has 6 O at 2.04 to 2.37 Å, where Mo had 5 O at 1.77 to 2.43 Å. At a charge of +1, it has 6 O at 2.06 to 2.31 Å, where Mo had 5 O at 1.77 to 2.43 Å, and 2 O atoms have moved 0.7 to 0.8 Å off their sites.", "At a charge of +1, HSE06 leaves a force of 0.7 eV/Å, net of any in the perfect cell, on an atom, so that state might gain up to some tenths of an eV by relaxing.", "The remaining notes are on the crystal's structure and ground state.", "Without spin–orbit coupling, a wide gap in r²SCAN of an oxide of Bi is typically within about 10% of the measured edge of absorption."]}, "run_times": {"this_property": ["Our DFT code, r²SCAN single point (55 atoms, 60 k-points): 52 s on 16 vCPUs (AMD EPYC).", "Our DFT code, HSE06 single point with band energies (55 atoms, 15 k-points, bands at 6 k-points): 11 min on 32 vCPUs (AMD EPYC).", "Our DFT code, r²SCAN single point with band energies (55 atoms, 25 k-points, bands at 4 k-points): 28 s on 16 vCPUs (AMD EPYC).", "Our DFT code, r²SCAN DFPT Γ-point phonons, permittivity and Born charges with their ground state (55 atoms, 25 k-points, further k-points of its own for the field's response): 16 min on 16 vCPUs (AMD EPYC).", "pydefect, finite-size charge corrections, 20 runs: 2 to 6 s each on 4 vCPUs, summing to 65 s.", "Its runs, timed or not, include those on the perfect crystal, and the semilocal search for the defect's structures."]}}